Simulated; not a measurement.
{"formula": "K3NpPu3Se8", "space_group": "R-3m", "property": "magnetic ground state among collinear orders", "method": {"name": "r²SCAN+rVV10", "program": "dft", "known_error": "On compounds of Ce, Yb and the actinides in our tests, it told rightly whether a magnet has a net moment or is an antiferromagnet in 29 of 41, and gave moments to 30 of 43 that have no magnetic order."}, "notes": ["The moments are spins alone, and a site's is that within a sphere whose radius is about 0.4 of its atom's shortest bond.", "A label such as Se1 counts that element's sites, in the structure's order.", "A partly filled 5f shell has several states in r²SCAN, and a calculation can end in one that is up to 0.1 eV per atom above the lowest, with another gap and another ranking of the magnetic orders.", "The moments on neptunium and plutonium are the spins alone, without the orbital moment, which opposes the spin and is usually as large or larger. The real moments on neptunium and plutonium, and their order, may be quite different, or they may vanish. With five 5f electrons plutonium's real moment is about 1 μB at most, and with six it is zero, so a larger spin here doesn't mean a larger real moment.", "r²SCAN puts the filled 5f levels of neptunium and plutonium too high and the empty ones too low, so the real gap may be much wider than r²SCAN's."], "caution": "Some of these results are doubtful; see the notes after them.", "structure": {"cell": {"a": 8.518, "c": 22.738}, "sites": [["K", "9d", 0.5, 0, 0.5], ["Np", "3a", 0, 0, 0], ["Pu", "9e", 0.5, 0, 0], ["Se", "6c", 0, 0, 0.2635], ["Se", "18h", 0.1618, 0.8382, 0.0679]], "relaxed_in": "r²SCAN+rVV10", "starting_structure": "a calculated one from the Alexandria database"}, "values": {"magnetic_order": "ferromagnetic", "kind_of_order_is_decided_in_this_method": false, "net_moment_μB_per_formula_unit": 18.0, "magnetisation_T": 0.44, "site_moments_μB": {"Np": 3.13, "Pu": 4.82, "Se1": -0.08, "Se2": -0.09}, "list_of_orders_from_another_structure_or_filling": [{"order": "parallel spins with another filling of the orbitals", "energy_meV_per_magnetic_atom": -25}, {"order": "spins opposed in 1/3 of the Np–Pu pairs at 4.24 Å, 1/3 of the Pu–Pu pairs at 4.24 Å and 1/3 of the Np–Pu pairs at 7.97 Å", "energy_meV_per_magnetic_atom": -10.9}, {"order": "spins opposed in none of the Np–Pu pairs at 4.24 Å, none of the Pu–Pu pairs at 4.24 Å and all of the Np–Pu pairs at 7.97 Å", "energy_meV_per_magnetic_atom": -0.1}, {"order": "parallel spins", "energy_meV_per_magnetic_atom": 0}, {"order": "spins opposed in all of the Np–Pu pairs at 4.24 Å, none of the Pu–Pu pairs at 4.24 Å and none of the Np–Pu pairs at 7.97 Å", "energy_meV_per_magnetic_atom": 76}]}, "ground_state": {"method": "r²SCAN+rVV10", "program": "dft", "energy_above_hull_meV_per_atom": 11}, "notes_on_the_results": {"notes": ["By their coarse meshes of k-points, the list's energies can be several meV off.", "The runs in the list of orders had another structure, spin state or filling of the orbitals than the ground state, so their energies don't measure the coupling of its spins.", "The magnetic order is undecided, since an order that lay near or below parallel spins in rougher runs has no final run on this structure. The values are for the lowest that has one.", "This is the lowest state found from nine collinear starts. The list's distances and energies, per Np or Pu atom, are from rougher runs with fewer k-points, on the structure to which parallel spins first relaxed. With the full k-points, the best other state (spins opposed in 2/3 of the Np–Pu pairs at 4.24 Å, 2/3 of Pu–Pu at 4.24 Å and 2/3 of Np–Pu at 7.97 Å) lies 25 meV per Np or Pu atom higher. Relaxing the crystal in its magnetic order failed or led to another order, so its structure is not its own minimum. The list leaves out further states, from +4.0 up. In the list, the states at −0.1, 0 and +76 are metals.", "Parallel spins gain 35 meV per Np or Pu atom by a distortion that changes the crystal's symmetry, to which an opposed order led. Much of that gain may come from another filling of the f orbitals, and not from the atoms' moves.", "Another order, which lay 10.9 meV per Np or Pu atom below parallel spins in the rougher runs, has no final run on this state's structure. So their lead may be smaller.", "Its bands and formation energy have no values with spin–orbit coupling, since the further runs for that didn't find the crystal's gap again, even without the coupling.", "The sizes of their spin moments in μB with the coupling, and in brackets without it, are: Np 2.97 (3.18), Pu 4.65 (4.81), net 17.44 (18.00) per formula unit."]}}